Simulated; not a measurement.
{"formula": "CaMn2HfO6", "space_group": "R3", "property": "band gap and magnetic moments under pressure", "method": {"name": "r²SCAN+U (U = 1.7 eV on Mn), from cells of slightly less and more volume with the shape and atoms relaxed, at 0 K", "program": "dft", "known_error": "In our tests of r²SCAN on nine mostly stiff crystals without moments, the gap's dE/d ln V was on average 1.0 eV from the measured one and its dE/dP 7 meV per GPa, though a soft crystal's error per GPa can be many times that, and those tests say nothing of a magnet's slopes."}, "notes": ["The slopes leave out spin–orbit coupling, which can change them.", "The remaining notes are on the crystal's structure and ground state.", "In our tests on oxides, the gap in r²SCAN with a U missed measured ones by 0.5 eV on average, and was about as often too wide as too narrow.", "r²SCAN+U can choose the wrong magnetic order, or give one to a crystal that really has none."], "structure": {"cell": {"a": 5.295, "c": 14.338}, "sites": [["Ca", "3a", 0, 0, 0], ["Mn", "3a", 0, 0, 0.2149], ["Mn", "3a", 0, 0, 0.7269], ["Hf", "3a", 0, 0, 0.5172], ["O", "9b", 0.0412, 0.3639, 0.7969], ["O", "9b", 0.0815, 0.7421, 0.2845]], "relaxed_in": "r²SCAN+U (U = 1.7 eV on Mn)", "starting_structure": "a calculated one from the Alexandria database"}, "values": {"gap_slope_with_pressure_meV_per_GPa": -29.3, "gap_slope_with_log_volume_eV": 4.11, "least_direct_gap_slope_with_log_volume_eV": 4.5, "log_moment_slope_with_log_volume": 0.14, "hydrostatic_bulk_modulus_GPa": 140}, "ground_state": {"method": "r²SCAN+U", "program": "dft", "energy_above_hull_meV_per_atom": 72, "band_gap_eV": 0.79, "band_gap_with_spin_orbit_eV": 0.79, "magnetic_order": "ferromagnetic"}, "notes_on_the_results": {"notes": ["With 2% less and more volume (steps of 0.02 in ln V), and the shape and atoms relaxed, in the same magnetic order, the pressure changes by +2.92 and −2.69 GPa, which is a bulk modulus of 140 GPa. Each 1% of volume changes a by 0.21% and c by 0.58%.", "The r²SCAN+U gap changes by −81 meV when squeezed and by +83 meV when stretched, so dE/d ln V is 4.11 eV and dE/dP is −29.3 meV per GPa.", "The least direct gap changes by −90 meV when squeezed and by +90 meV when stretched, so its dE/d ln V is 4.50 eV and its dE/dP is −32.1 meV per GPa.", "The integral of the spin density's size, which is 0.85 μB per atom, changes by −0.28% when squeezed and by +0.29% when stretched, so d ln m/d ln V is 0.14. The net moment doesn't change."]}, "run_times": {"this_property": ["r²SCAN+U relaxation in a fixed cell, 5 runs (10 atoms, 7×7×7 k-mesh, spin-polarised): from 15 s (4 steps) to 38 s (6 steps) on 16 vCPUs (AMD EPYC), summing to 2.0 min.", "r²SCAN+U single point with band energies, 3 runs (10 atoms, 7×7×7 k-mesh, spin-polarised): from 15 s to 17 s (both of those: bands at 54 k-points) on 16 vCPUs (AMD EPYC), summing to 47 s.", "Together these used 45 vCPU-minutes."]}}